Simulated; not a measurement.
{"formula": "V4ZnAlN2", "space_group": "P-6m2", "property": "magnetic moments under pressure", "method": {"name": "r²SCAN, from cells of slightly less and more volume with the shape and atoms relaxed, at 0 K", "program": "dft", "known_error": "In our tests of r²SCAN on three strongly magnetic metals, the net moment's fall with pressure was within 12% of the measured one in two of them, but three times too small in YFe₂, and in 29 crystals whose d ln m/d ln V was 1 or more, another meta-GGA found no magnetic order in half, and typically differed by a factor of two in the rest."}, "notes": ["The remaining notes are on the crystal's structure and ground state.", "r²SCAN can give a metal moments that are too large, or that the real one lacks, and can choose the wrong order."], "values": {"log_moment_slope_with_log_volume": 3.56, "hydrostatic_bulk_modulus_GPa": 171}, "structure": {"cell": {"a": 2.859, "c": 13.157}, "sites": [["V", "2g", 0, 0, 0.335], ["V", "2h", "1/3", "2/3", 0.164], ["Zn", "1a", 0, 0, 0], ["Al", "1d", "1/3", "2/3", 0.5], ["N", "2i", "2/3", "1/3", 0.2486]], "relaxed_in": "r²SCAN", "starting_structure": "a calculated one from the Open Quantum Materials Database"}, "ground_state": {"method": "r²SCAN", "program": "dft", "energy_above_hull_meV_per_atom": 71, "magnetic_order": "antiferromagnetic"}, "notes_on_the_results": {"notes": ["With 2% less and more volume (steps of 0.02 in ln V), and the shape and atoms relaxed, in the same magnetic order, the pressure changes by +3.59 and −3.26 GPa, which is a bulk modulus of 171 GPa. Each 1% of volume changes a by 0.34% and c by 0.31%.", "The integral of the spin density's size, which is 0.52 μB per atom, changes by −7.16% when squeezed and by +7.08% when stretched, so d ln m/d ln V is 3.56."]}, "run_times": {"this_property": ["r²SCAN relaxation in a fixed cell, 6 runs (16 atoms, 480 k-points, spin-polarised): from 19 s (1 step) to 2.1 min (3 steps) on 16 vCPUs, summing to 7.6 min."]}}